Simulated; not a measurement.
{"formula": "Pd2HfGa", "space_group": "Fm-3m", "property": "an error bar on a formation energy", "method": {"name": "BEEF-vdW's ensemble, starting from the crystal as relaxed in r²SCAN", "program": "VASP 6.6.1", "settings": {"compare": "elements"}, "run_in": "BEEF-vdW", "as_run": ["Energies in BEEF-vdW, by VASP. Each spread is one standard deviation over its ensemble of functionals, with the structures and densities held.", "The crystal was relaxed again in BEEF-vdW, without spin, as its ground state had no moments, and its volume grew by 3.9%."], "by_quantity": ["formation energy: BEEF-vdW, with its ensemble's spread"], "in_general": "The crystal, its elements and competing phases are relaxed in BEEF-vdW, which has an ensemble of variants (Wellendorff et al., 2012). All variants are GGAs with the same dispersion, so their spread misses shared errors. Of our 124 nonmagnetic compounds, 65% had a measured enthalpy within one spread. BEEF-vdW's formation enthalpies averaged 0.18 eV per atom too shallow for insulators, 0.12 for carbides, nitrides and borides, and about right for intermetallics. VASP gives the energies, their parts, forces and stresses, and ASE makes the ensemble's members from the parts. Our own scripts step the structures to their minima, take differences between phases, and work out the members' spread and shares."}, "notes": ["Energies in BEEF-vdW, by VASP. Each spread is one standard deviation over its ensemble of functionals, with the structures and densities held.", "It wasn't set against any competing phase."], "values": {"formation_energy_in_BEEF-vdW_in_eV_per_atom": -0.682, "spread_of_the_formation_energy_over_BEEF-vdW's_ensemble_in_eV_per_atom": 0.096}, "structure": {"cell": {"a": 6.375}, "sites": [["Pd", "8c", 0.25, 0.25, 0.25], ["Hf", "4a", 0, 0, 0], ["Ga", "4b", 0.5, 0.5, 0.5]], "relaxed_in": "r²SCAN", "starting_structure": "a calculated one from the Alexandria database"}, "notes_on_the_results": {"notes": ["The crystal was relaxed again in BEEF-vdW, without spin, as its ground state had no moments, and its volume grew by 3.9%.", "Formation energy: −0.682 eV per atom, with a spread of 0.096, from fcc Pd (space group Fm-3m, ferromagnetic in BEEF-vdW, unlike the real metal), hcp Hf (space group P6_3/mmc) and α-Ga (space group Cmce)."], "on_the_method": {"uncertainty_of_the_calculation": {"formation energy": "0.1 eV per atom"}}}, "run_times": {"this_calculation": ["VASP, BEEF-vdW single point (4 atoms, 4×4×4 k-mesh, light settings): 11 s on 16 vCPUs (Intel Xeon).", "The learned potential PET-OMat, finite-difference Hessian to precondition DFT's relaxation, 2 runs (4 atoms): 10 to 11 s each on 4 vCPUs (Intel Xeon).", "VASP, BEEF-vdW relaxation, 2 runs (4 atoms, 3 steps): 59 s (7×7×7 k-mesh) and 2.1 min (12×12×12 k-mesh) on 16 vCPUs (Intel Xeon).", "VASP, BEEF-vdW single point with its error ensemble, 4 runs: from 39 s (4 atoms, 12×12×12 k-mesh) to 2.6 min (4 atoms, 1,440 k-points) on 16 vCPUs, summing to 5.3 min.", "Together these used 2.3 vCPU-hours."]}}